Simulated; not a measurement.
{"material": "amorphous SiO₂/largely crystalline HfO₂ with an oxide layer of 50% Nb and 50% Sc", "family": "dipole layers between amorphous silica and largely crystalline hafnia", "design": {"dopant": "Sc", "codopant": "Nb", "share": 50}, "added_cations_1e14_per_cm2": {"Nb": 3.63, "Sc": 3.63}, "method": "Learned potentials made this structure. NEP89 quenched the two films, and PET-MAD relaxed them, and then, with every mass set to 25 u, melted the middle of the stack at 5000 K, held it at 3200 K for 4.5 ps, cooled it to 1400 K in 9 ps and then to 100 K, and relaxed it. r²SCAN at 500 eV (PAW, Γ point, dipole correction) then relaxed it for up to 12 steps, towards 0.12 eV/Å. Atoms tagged 0 stayed where the potentials put them, and those tagged 2 moved as one body. The undoped stacks' and crystalline oxides' values were calculated beforehand in the DFT code, with the same PAW files. A threshold shift is the vacuum step of a blank, which is the same stack with a layer of HfO₂, less this stack's.", "check_against_measurements": "This method missed its check: for six elements, differences between mean shifts were 0.32 V off, where 0.25 was allowed and predicting no change gives 0.44. That supports a large change's direction, and not its size. The other quantities are unchecked. No measured shift was compared for Nb. Measured with Sc alone, in other stacks: −0.05 V for a whole film of its oxide, with fixed charge taken out (Adachi et al., ECS Transactions 11(4), 157, 2007).", "limits": "There is no silicon channel, gate metal or fixed charge, and the layer was put at the interface by hand. The potentials have no explicit long-range electrostatics. PET-MAD's energies favour large dipoles more than r²SCAN's do, so it probably exaggerates differences between layers. The slab's free faces can set its gap. The melt's height is fixed by an assumed volume for each oxide, which the added thickness mostly repeats.", "note": "This is one small glass. Its step scatters from glass to glass by 0.6 to 1.2 V, depending on the layer, so only the mean of many is a prediction. A state's shares are as the DFT code divides it among the atoms, and another division would give other shares.", "zero_of_the_shifts": "The blank only adds HfO₂ to HfO₂, which should shift nothing, yet its vacuum step lies 0.26 ± 0.05 V from that of the stack with no layer, for an unknown cause. So the zero of these shifts is unsure by about that much, and those from the blank were mostly more negative than the measured ones. This layer's mean shift is negative from the blank and positive from the stack with no layer, so the calculation doesn't show which way it moves a threshold.", "threshold_shift_of_all_cells_V": {"mean": -0.1, "standard_error": 0.065, "cells": 128, "mean_from_the_stack_with_no_layer": 0.164}, "r2SCAN": {"vacuum_step_hafnia_less_silica_eV": -0.946, "slab_gap_eV": 2.755, "highest_filled_state_shares": {"Si": 0.0, "O": 0.95, "Hf": 0.05, "Nb": 0.0, "Sc": 0.0}, "lowest_empty_state_shares": {"Si": 0.03, "O": 0.31, "Hf": 0.0, "Nb": 0.64, "Sc": 0.01}, "threshold_shift_V": -0.45, "largest_force_left_eV_per_angstrom": 0.101, "dopants": {"Nb": {"effective_coordination_number": 4.43, "oxygen_bond_angstrom": 1.897, "share_of_its_oxygens_on_Si": 0.47, "share_of_its_oxygens_on_Hf": 0.37}, "Sc": {"effective_coordination_number": 5.13, "oxygen_bond_angstrom": 2.104, "share_of_its_oxygens_on_Si": 0.35, "share_of_its_oxygens_on_Hf": 0.5}}, "Si_O_Si_bridges": 40, "oxygens_on_one_Si": 16, "O_O_bonds": 0}, "structure_from_the_learned_potentials": {"cell_angstrom": [10.5, 10.5, 29.0], "elements": "Si O O Si O O O O O O O O O O Si O O O O Si O Si O Si O O O Si O O Si O Si Si O O O O O Si O O Si Si Si Si Si O O O O O O Si Si O O O Si Si Si Si O O O O O O Si Si O O O O Hf O O Hf Hf O O Hf O O O O O Hf Hf O O Hf Hf O O Hf O O O O O Hf O O O Hf Hf Hf O O Hf O O O Hf O O O O O O O O Hf O Hf Hf Hf Hf O O O O O O O O Hf Hf Hf Hf O O O Nb Nb O Sc O O Sc O Nb O O O O O O O Nb O O Sc O O Sc O", "tags": "100111110011010010000000101011011001100100010100000110010011110011111001221221222221111112221121211121212221121212221122112211212111221212221111111111111111111111111111", "positions_angstrom": [[6.037, 5.856, 9.637], [6.033, 1.217, 6.259], [3.886, 8.082, 8.575], [3.199, 4.494, 15.365], [2.756, 9.725, 11.389], [2.17, 4.48, 11.207], [9.527, 0.905, 10.038], [7.812, 2.668, 11.456], [4.447, 2.524, 7.986], [1.002, 2.716, 5.222], [1.524, 1.214, 12.549], [10.362, 3.148, 11.302], [8.086, 0.843, 7.945], [1.696, 7.851, 9.84], [3.244, 1.565, 8.515], [6.092, 9.52, 7.791], [0.128, 1.988, 14.846], [9.304, 9.105, 7.994], [6.905, 5.936, 5.988], [1.547, 9.244, 5.826], [5.449, 5.414, 8.238], [9.769, 4.477, 8.455], [0.288, 3.91, 7.354], [2.596, 6.413, 5.949], [5.006, 0.718, 15.345], [10.462, 9.365, 5.547], [10.216, 10.268, 13.794], [6.982, 0.121, 6.961], [6.705, 7.994, 12.131], [4.7, 5.827, 10.57], [2.14, 1.703, 5.837], [7.568, 5.111, 12.819], [6.71, 8.559, 10.639], [4.805, 9.402, 8.762], [7.857, 9.764, 5.893], [8.953, 3.251, 9.1], [3.034, 7.018, 12.098], [8.753, 5.523, 7.764], [1.642, 5.239, 5.351], [2.844, 0.865, 11.606], [5.622, 3.816, 6.086], [9.032, 7.354, 5.93], [8.516, 5.862, 6.2], [0.185, 6.997, 13.21], [4.952, 2.414, 6.435], [0.947, 0.841, 14.009], [9.152, 8.893, 6.358], [4.192, 6.049, 5.929], [2.104, 0.169, 5.285], [2.278, 7.878, 5.244], [9.487, 4.816, 5.34], [2.811, 1.628, 10.115], [0.782, 8.172, 12.26], [5.515, 5.344, 6.602], [2.284, 7.912, 8.326], [5.366, 9.43, 10.282], [2.138, 6.531, 7.504], [2.01, 1.713, 7.473], [8.77, 10.309, 9.049], [2.126, 8.237, 11.37], [0.51, 4.619, 11.141], [9.131, 2.435, 10.486], [3.814, 0.082, 8.353], [1.738, 9.137, 7.429], [0.096, 5.187, 9.682], [5.642, 5.908, 14.837], [6.702, 7.307, 9.583], [4.092, 1.343, 12.492], [6.958, 4.064, 11.754], [0.465, 4.179, 5.764], [3.65, 2.209, 5.487], [7.956, 9.492, 10.186], [7.292, 10.162, 23.712], [2.044, 3.15, 23.729], [6.24, 8.521, 19.254], [2.044, 10.155, 23.717], [4.487, 6.648, 23.778], [2.068, 8.202, 19.636], [5.916, 3.151, 22.237], [9.731, 3.154, 23.775], [7.291, 3.158, 23.705], [0.671, 10.156, 22.245], [9.733, 6.658, 23.769], [0.877, 8.653, 18.039], [8.487, 5.847, 19.081], [6.179, 10.284, 20.109], [3.328, 2.948, 19.713], [8.482, 6.873, 17.351], [6.666, 4.945, 19.439], [2.044, 6.658, 23.727], [4.488, 3.145, 23.773], [0.673, 3.157, 22.254], [2.547, 4.828, 19.552], [8.09, 5.795, 15.655], [10.057, 4.905, 21.96], [3.538, 10.364, 16.391], [2.08, 8.403, 21.765], [9.799, 8.198, 16.236], [3.312, 1.103, 17.949], [4.419, 5.073, 18.712], [7.328, 8.405, 21.76], [1.282, 7.125, 16.553], [10.055, 8.407, 21.954], [1.066, 6.482, 20.177], [2.083, 4.908, 21.772], [8.586, 8.406, 23.342], [3.336, 1.398, 23.35], [7.377, 1.545, 19.649], [3.02, 8.42, 16.448], [7.33, 4.913, 21.756], [1.875, 1.571, 19.494], [4.487, 10.148, 23.776], [8.369, 3.359, 19.512], [9.733, 10.156, 23.768], [8.583, 1.406, 23.339], [7.327, 1.406, 21.754], [7.242, 9.006, 14.839], [6.085, 6.726, 20.206], [10.056, 1.409, 21.955], [4.8, 1.399, 21.954], [4.078, 8.192, 19.174], [2.448, 6.568, 18.253], [4.805, 4.902, 21.962], [3.336, 8.398, 23.351], [5.922, 3.104, 20.041], [4.311, 7.047, 17.414], [8.583, 4.905, 23.342], [9.828, 10.007, 17.999], [5.918, 10.151, 22.243], [10.355, 6.002, 17.459], [7.01, 4.77, 10.286], [2.097, 0.359, 15.067], [2.08, 1.41, 21.766], [4.804, 8.399, 21.96], [0.679, 3.195, 20.162], [7.293, 6.657, 23.721], [9.036, 0.528, 19.398], [0.674, 6.656, 22.25], [5.922, 6.652, 22.248], [3.339, 4.899, 23.356], [9.946, 4.4, 18.915], [0.995, 6.845, 14.582], [0.645, 1.223, 17.723], [3.496, 4.382, 13.751], [6.614, 4.566, 15.668], [3.676, 5.221, 11.98], [9.52, 3.51, 17.082], [4.858, 2.448, 13.911], [5.364, 3.847, 12.19], [8.154, 8.683, 18.323], [6.596, 0.065, 16.393], [8.787, 0.085, 16.304], [0.566, 2.773, 16.521], [6.355, 1.417, 17.888], [9.193, 7.593, 13.63], [5.395, 9.244, 17.281], [4.349, 3.497, 15.976], [1.726, 3.875, 15.481], [1.454, 3.896, 18.042], [3.168, 5.957, 16.008], [9.052, 9.235, 14.847], [0.112, 5.625, 12.344], [1.307, 10.166, 20.032], [4.769, 2.814, 18.177], [6.674, 3.039, 14.637], [6.358, 6.791, 17.703], [7.2, 6.85, 13.641], [6.496, 4.108, 17.509]]}, "structure_after_r2SCAN": {"cell_angstrom": [10.5, 10.5, 29.0], "elements": "Si O O Si O O O O O O O O O O Si O O O O Si O Si O Si O O O Si O O Si O Si Si O O O O O Si O O Si Si Si Si Si O O O O O O Si Si O O O Si Si Si Si O O O O O O Si Si O O O O Hf O O Hf Hf O O Hf O O O O O Hf Hf O O Hf Hf O O Hf O O O O O Hf O O O Hf Hf Hf O O Hf O O O Hf O O O O O O O O Hf O Hf Hf Hf Hf O O O O O O O O Hf Hf Hf Hf O O O Nb Nb O Sc O O Sc O Nb O O O O O O O Nb O O Sc O O Sc O", "tags": "100111110011010010000000101011011001100100010100000110010011110011111001221221222221111112221121211121212221121212221122112211212111221212221111111111111111111111111111", "positions_angstrom": [[6.125, 5.901, 9.589], [6.033, 1.217, 6.259], [3.886, 8.082, 8.575], [3.168, 4.505, 15.172], [2.759, 9.731, 11.307], [2.214, 4.542, 11.063], [9.592, 0.904, 10.001], [7.846, 2.656, 11.394], [4.447, 2.524, 7.986], [1.002, 2.716, 5.222], [1.552, 1.278, 12.44], [10.417, 3.162, 11.237], [8.086, 0.843, 7.945], [1.672, 7.832, 9.815], [3.244, 1.565, 8.515], [6.092, 9.52, 7.791], [0.005, 2.073, 14.598], [9.304, 9.105, 7.994], [6.905, 5.936, 5.988], [1.547, 9.244, 5.826], [5.449, 5.414, 8.238], [9.769, 4.477, 8.455], [0.288, 3.91, 7.354], [2.596, 6.413, 5.949], [4.855, 0.812, 15.091], [10.462, 9.365, 5.547], [10.138, 10.354, 13.518], [6.982, 0.121, 6.961], [6.702, 7.929, 12.004], [4.817, 5.958, 10.555], [2.14, 1.703, 5.837], [7.568, 5.016, 12.842], [6.743, 8.56, 10.551], [4.805, 9.402, 8.762], [7.857, 9.764, 5.893], [8.967, 3.234, 9.068], [3.035, 7.046, 12.043], [8.753, 5.523, 7.764], [1.642, 5.239, 5.351], [2.849, 0.863, 11.526], [5.622, 3.816, 6.086], [9.032, 7.354, 5.93], [8.516, 5.862, 6.2], [0.118, 7.03, 13.065], [4.952, 2.414, 6.435], [0.863, 0.901, 13.846], [9.152, 8.893, 6.358], [4.192, 6.049, 5.929], [2.104, 0.169, 5.285], [2.278, 7.878, 5.244], [9.487, 4.816, 5.34], [2.782, 1.66, 10.075], [0.768, 8.218, 12.179], [5.515, 5.344, 6.602], [2.284, 7.912, 8.326], [5.383, 9.423, 10.265], [2.138, 6.531, 7.504], [2.01, 1.713, 7.473], [8.795, 10.321, 9.036], [2.122, 8.253, 11.322], [0.553, 4.636, 11.063], [9.18, 2.427, 10.451], [3.814, 0.082, 8.353], [1.738, 9.137, 7.429], [0.095, 5.222, 9.634], [5.577, 5.851, 14.563], [6.79, 7.349, 9.447], [4.14, 1.305, 12.342], [6.99, 4.05, 11.683], [0.465, 4.179, 5.764], [3.65, 2.209, 5.487], [7.977, 9.54, 10.19], [7.162, 10.372, 23.402], [1.914, 3.36, 23.42], [6.097, 8.752, 18.928], [1.914, 10.365, 23.408], [4.357, 6.857, 23.469], [1.951, 8.386, 19.35], [5.786, 3.361, 21.928], [9.601, 3.364, 23.466], [7.161, 3.368, 23.396], [0.541, 10.366, 21.936], [9.603, 6.868, 23.46], [0.842, 8.873, 17.718], [8.346, 6.04, 18.801], [6.047, 10.502, 19.804], [3.206, 3.141, 19.4], [8.353, 7.064, 17.078], [6.538, 5.152, 19.174], [1.914, 6.868, 23.418], [4.357, 3.355, 23.464], [0.543, 3.367, 21.945], [2.391, 4.983, 19.273], [8.001, 5.936, 15.415], [9.926, 5.115, 21.65], [3.476, 10.417, 16.208], [1.95, 8.613, 21.456], [9.719, 8.357, 15.975], [3.205, 1.205, 17.733], [4.308, 5.251, 18.429], [7.198, 8.615, 21.451], [1.19, 7.267, 16.329], [9.925, 8.617, 21.644], [0.894, 6.686, 19.875], [1.953, 5.118, 21.463], [8.456, 8.616, 23.033], [3.206, 1.608, 23.041], [7.282, 1.743, 19.358], [2.998, 8.458, 16.152], [7.2, 5.123, 21.447], [1.767, 1.734, 19.204], [4.357, 10.358, 23.466], [8.26, 3.552, 19.249], [9.603, 10.366, 23.459], [8.453, 1.616, 23.03], [7.197, 1.616, 21.444], [7.144, 9.121, 14.605], [5.947, 6.944, 19.893], [9.925, 1.619, 21.646], [4.67, 1.609, 21.645], [3.939, 8.378, 18.85], [2.317, 6.706, 18.016], [4.675, 5.112, 21.653], [3.206, 8.607, 23.042], [5.796, 3.292, 19.742], [4.202, 7.069, 17.181], [8.453, 5.115, 23.033], [9.721, 10.172, 17.698], [5.787, 10.361, 21.934], [10.226, 6.195, 17.222], [7.119, 4.843, 10.259], [1.944, 0.374, 14.94], [1.95, 1.62, 21.456], [4.674, 8.609, 21.651], [0.605, 3.427, 19.85], [7.163, 6.867, 23.412], [8.918, 0.711, 19.077], [0.544, 6.866, 21.941], [5.792, 6.862, 21.939], [3.209, 5.109, 23.046], [9.81, 4.606, 18.627], [0.912, 6.822, 14.425], [0.518, 1.408, 17.469], [3.503, 4.383, 13.568], [6.62, 4.56, 15.399], [3.717, 5.278, 11.865], [9.366, 3.697, 16.79], [4.828, 2.452, 13.739], [5.382, 3.834, 12.023], [8.045, 8.878, 18.033], [6.529, 0.309, 16.086], [8.714, 0.241, 15.999], [0.413, 2.916, 16.251], [6.28, 1.634, 17.589], [9.137, 7.65, 13.435], [5.338, 9.526, 17.039], [4.351, 3.562, 15.792], [1.75, 3.776, 15.201], [1.303, 4.1, 17.707], [3.081, 5.965, 15.801], [8.95, 9.349, 14.569], [0.09, 5.644, 12.229], [1.147, 10.347, 19.745], [4.674, 2.959, 17.913], [6.665, 2.922, 14.525], [6.247, 7.004, 17.404], [7.174, 6.834, 13.53], [6.431, 4.309, 17.248]]}, "run_times": ["melt and quench of 2 cells with the learned potential PET-MAD, 64 runs (168 atoms): 2,104 to 5,550 s each on 4 vCPUs (AMD EPYC, Intel Xeon).", "r²SCAN relaxation, 128 runs (168 atoms): 101 to 1,248 s each on 16 vCPUs (AMD EPYC, Intel Xeon).", "HSE06 single point, 4 runs (168 atoms): 422 to 907 s each on 16 vCPUs (AMD EPYC, Intel Xeon)."]}